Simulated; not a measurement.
{"formula": "BaFeN2", "space_group": "Cmce", "property": "altermagnetism and spin splitting", "method": {"name": "r²SCAN", "program": "dft", "known_error": "Its classing of a given order agreed with a second analysis for all 137 antiferromagnets in our tests, and r²SCAN overstated the largest splitting by 40% in the one metal that we set against photoemission (Yang et al., arXiv:2405.12575)."}, "notes": ["Those differ slightly, which adds to the error of any difference between the runs, and can by itself fail a check.", "A mean splitting is over a k-mesh with points where symmetry allows no splitting, which in our tests made it typically 5% too low, and can hide most of a small one.", "The remaining notes are on the crystal's structure and ground state.", "r²SCAN can choose the wrong magnetic order, or give one to a crystal that really has none."], "caution": "Some of these results are doubtful; see the notes after them.", "values": {"is_altermagnet": true, "largest_spin_moment_within_a_sphere_μB": 2.51, "wave_type": "d", "mean_splitting_in_the_top_1_eV_of_filled_states_eV": 0.012, "mean_splitting_in_the_bottom_1_eV_of_empty_states_eV": 0.024, "largest_splitting_in_those_filled_states_eV": 0.1, "is_clearly_below_other_sorts_of_order": false, "best_other_order_less_best_altermagnet_meV_per_magnetic_atom": -1.7}, "structure": {"cell": {"a": 5.784, "b": 11.34, "c": 7.709}, "sites": [["Ba", "8f", 0, 0.1609, 0.0619], ["Fe", "8f", 0, 0.0508, 0.6353], ["N", "8e", 0.25, 0.4002, 0.25], ["N", "8f", 0, 0.1092, 0.4111]], "relaxed_in": "r²SCAN", "starting_structure": "a calculated one, made by putting other elements into a structure from the Materials Project or the Crystallography Open Database and relaxing it with the learned potential PET-OMat"}, "ground_state": {"method": "r²SCAN", "program": "dft", "energy_above_hull_meV_per_atom": 0, "magnetic_order": "antiferromagnetic"}, "notes_on_the_results": {"notes": ["These values belong to the calculated collinear order, which may well not be the real one, and another order would have others. With no atom moved, an order that alternates from cell to cell lies 1.7 meV per Fe lower than the order that the search found.", "In the calculated order, spins are parallel out to 2.38 Å, and opposed in all of the Fe–Fe pairs at 3.39 Å. The real crystal's pattern can be another.", "It is an altermagnet, of d-wave type. No translation or inversion takes one spin's atoms to the other's, but a twofold screw rotation does. So the two spins' bands are split, with a sign that changes across two surfaces through Γ. Of the orders that were searched, the best that isn't an altermagnet lies within 1 meV per Fe of it, which is too close to rank. That compares the best order of each sort on the structure and k-points of the search's rougher runs, and so leaves out what each gains by relaxing. An order that alternates from cell to cell is no altermagnet. For each of the 5 distinct ways to double the cell, the one that is most like this order was also run, with no atom moved from this order's own relaxed structure. The lowest of those, which alternates across the (010) planes, lies 1.7 meV per Fe lower. The energy that is given for the best other order counts the lowest of the doubled cells too.", "The splittings leave out spin–orbit coupling, and are between each band and the same band of the other spin at its k-point. The largest splitting found in the top 1 eV of the filled states is 0.100 eV, between −1.05 and −0.95 eV from the valence top, at a point near k = (0.1, 0.62, 0.25). Bands are paired in order of energy, which understates a splitting where they cross. Here k is in the reciprocal axes of the conventional cell.", "The remaining notes are on the crystal's structure and ground state.", "Learned potentials relaxed some other structures of this formula and put them higher, and DFT didn't calculate them, so one may still be lower.", "In its magnetic order, a distortion shifts atoms by up to 0.06 Å, which is averaged out in the structure that is given.", "Without a U, the gap in r²SCAN of a compound with moments on an open d shell can be several times too narrow."]}, "run_times": {"this_property": ["r²SCAN single point, 4 runs (spin-polarised): from 12 s (16 atoms, 144 k-points) to 2.0 min (32 atoms, 72 k-points) on 16 vCPUs (AMD EPYC), summing to 4.1 min.", "r²SCAN single point, 2 runs (32 atoms, 72 k-points, spin-polarised): 2.5 to 2.6 min each on 16 vCPUs (AMD EPYC).", "Together these used 2.5 vCPU-hours."]}}